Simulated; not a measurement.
{"formula": "Sr3Pt4Zn7", "space_group": "C2/m", "property": "relaxed structure and formation energy", "method": {"name": "r²SCAN", "program": "our DFT code", "known_error": "On alloys and other crystals with few anions or none in our tests, it missed measured formation enthalpies by 0.05 eV per atom and volumes by 1.5% on average. Its competing phases and elements may have used any of our builds. Put on one zero, their energies agreed within 0.13 meV per atom in nine of ten, but about one magnetic run in fifty ended in another state."}, "notes": ["A learned potential took the relaxation's first steps, and DFT finished it. No distortion of lower symmetry was looked for, except any that an order of spins or orbitals brings, so the crystal may be unstable against one.", "The values with spin–orbit coupling rest on a further run, with no atom moved. All the others leave it out. In our tests on six compounds, our DFT code and VASP differed by 0.01 eV per atom on average in the coupling's effect on the formation energy.", "The hull is built from a list of measured and predicted phases of these elements, in the same method. Most of those were relaxed by a learned potential and then loosely by DFT, which in a few left the potential's cell as it was.", "In our tests the cohesive energies of 22 transition metals missed by 0.4 eV per atom on average, and a compound carries its elements' errors in proportion.", "The states at the Fermi level are averaged over about 0.1 eV.", "A label such as Sr1 counts that element's sites, in the structure's order.", "The formation energy is relative to fcc Sr (ferromagnetic in r²SCAN, unlike the real metal; the moments lower that metal by about 8 meV per Sr atom), fcc Pt and hcp Zn.", "Our list of phases has no other structure of this formula, so none was compared."], "values": {"formation_energy_eV_per_atom": -0.616, "energy_above_hull_meV_per_atom": 48, "cohesive_energy_eV_per_atom": 3.36, "band_gap_eV": 0.0, "states_at_fermi_level_per_eV_per_atom": 0.42, "unenhanced_sommerfeld_coefficient_mJ_per_K2_per_mol_of_atoms": 1.0, "density_g_per_cm3": 9.1, "volume_Å3_per_atom": 19.56, "magnetic_order": "none", "formation_energy_with_spin_orbit_eV_per_atom": -0.591, "band_gap_with_spin_orbit_eV": 0.0, "states_at_fermi_level_with_spin_orbit_per_eV_per_atom": 0.42, "dimensions_of_bonding": 3, "is_polar": false, "nearest_neighbours_Å": {"Pt–Zn": 2.53, "Zn–Zn": 2.65, "Sr–Pt": 3.1}, "neighbours": {"Sr1": "6 Pt (2 at 3.10 and 4 at 3.31 Å) and 10 Zn (2 at 3.26, 4 at 3.45 and 4 at 3.53 Å)", "Sr2": "4 Pt (2 at 3.11 and 2 at 3.14 Å) and 10 Zn at 3.12 to 3.36 Å", "Pt1": "6 Zn at 2.53 to 2.73 Å and 3 Sr (1 at 3.10 and 2 at 3.14 Å)", "Pt2": "5 Zn at 2.55 to 2.72 Å and 4 Sr (2 at 3.11 and 2 at 3.31 Å)", "Zn1": "2 Pt at 2.53 Å (180° apart), 6 Zn (2 at 2.92 and 4 at 3.07 Å) and 4 Sr at 3.35 Å [distorted cuboctahedron]", "Zn2": "3 Pt (2 at 2.59 and 1 at 2.64 Å), 3 Zn at 2.92 Å and 4 Sr (2 at 3.21, 1 at 3.26 and 1 at 3.27 Å)", "Zn3": "1 Zn at 2.65 Å, 4 Pt (2 at 2.69, 1 at 2.72 and 1 at 2.73 Å) and 5 Sr (2 at 3.12, 1 at 3.27 and 2 at 3.53 Å) [2 more Zn at 3.34 Å]", "Zn4": "3 Pt (1 at 2.55 and 2 at 2.64 Å), 5 Zn (1 at 2.65, 2 at 2.92 and 2 at 3.07 Å) and 4 Sr (1 at 3.27, 1 at 3.36 and 2 at 3.45 Å)"}, "shortest_distances_of_other_pairs_Å": {"Pt–Pt": 3.95, "Sr–Sr": 3.97}, "lowest_mixture_of_other_formulas": [{"formula": "SrPt2Zn4", "space_group": "P4_2/mnm", "share_of_atoms": 0.5, "formation_energy_eV_per_atom": -0.633, "structure_is_by_analogy": true}, {"formula": "SrPtZn2", "space_group": "Pnma", "share_of_atoms": 0.286, "formation_energy_eV_per_atom": -0.632, "structure_is_by_analogy": true}, {"formula": "SrPtZn", "space_group": "P6_3/mmc", "share_of_atoms": 0.214, "formation_energy_eV_per_atom": -0.778, "structure_is_from": "Alexandria"}], "energy_above_that_mixture_meV_per_atom": 48}, "structure": {"cell": {"a": 16.003, "b": 4.388, "c": 9.604, "beta": 125.7}, "sites": [["Sr", "2a", 0, 0, 0], ["Sr", "4i", 0.3058, 0, 0.3024], ["Pt", "4i", 0.1124, 0, 0.8246], ["Pt", "4i", 0.3357, 0, 0.7094], ["Zn", "2c", 0, 0, 0.5], ["Zn", "4i", 0.1495, 0, 0.4177], ["Zn", "4i", 0.3193, 0, 0.9754], ["Zn", "4i", 0.4992, 0, 0.7224]], "relaxed_in": "r²SCAN", "before_relaxation": {"source": "a calculated one from the Alexandria database", "space_group": "C2/m", "cell": {"a": 16.158, "b": 4.451, "c": 9.704, "beta": 125.86}, "sites": [["Sr", "2a", 0, 0, 0], ["Sr", "4i", 0.3069, 0, 0.3035], ["Pt", "4i", 0.1132, 0, 0.8258], ["Pt", "4i", 0.3358, 0, 0.7124], ["Zn", "2c", 0, 0, 0.5], ["Zn", "4i", 0.1515, 0, 0.4174], ["Zn", "4i", 0.3191, 0, 0.9741], ["Zn", "4i", 0.4989, 0, 0.7232]]}}, "notes_on_the_results": {"notes": ["No lower state came from starting with parallel or opposed spins."]}, "run_times": {"relaxation_and_ground_state": ["The learned potential PET-MAD, first guess at the structure, which DFT may not use (14 atoms): 19 s on 4 vCPUs (Intel Xeon).", "Our DFT code, r²SCAN single point, 3 runs (14 atoms): from 14 s (135 k-points, light settings) to 33 s (40 k-points, spin-polarised) on 4 vCPUs, summing to 68 s.", "Our DFT code, r²SCAN single point, 9 runs: from 10 s (14 atoms, 135 k-points, spin-polarised, light settings) to 45 s (28 atoms, 72 k-points, spin-polarised, light settings) on 16 vCPUs, summing to 2.7 min.", "Our DFT code, r²SCAN relaxation (14 atoms, 135 k-points, 6 steps): 15 s on 16 vCPUs (AMD EPYC).", "Our DFT code, r²SCAN single point with band energies (14 atoms, 160 k-points, bands at 214 k-points): 23 s on 16 vCPUs (Intel Xeon).", "Our DFT code, r²SCAN single point with density of states (14 atoms, 81 k-points, 648-point k-mesh for the density of states): 16 s on 16 vCPUs (Intel Xeon).", "Our DFT code, r²SCAN+SOC single point with density of states (14 atoms, 81 k-points, 648-point k-mesh for the density of states): 72 s on 16 vCPUs (Intel Xeon).", "Together these used 83 vCPU-minutes."]}}